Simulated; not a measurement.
{"step": "SiCl2I* → SiCl2* + I*", "face": "tetragonal MoSi₂(112)", "about": "Part of a network of reactions for the thermal atomic layer deposition of MoSi2 on itself. The slab was cut from the crystal at rev-vdW-DF2's lattice (a = 3.215, c = 7.867 Å), and is 8.3 Å thick, with its lowest 57% of atoms held and Si outermost. In rev-vdW-DF2 it had the lowest surface energy of 19 endings of 9 low-index faces that aren't polar, each in its smallest cell, at chemical potentials midway between those of the film's equilibria with its two neighbouring solids. In rev-vdW-DF2's tests of this slab with Cl, CO and an adatom, a finer k-mesh than the energies' moved an energy of adsorption by up to 0.02 eV (1.8%), a wider cell (where the site was the same) by 0.03 eV (2.3%), and more held layers by 0.09 eV (7.4%), where the percentages are of those energies' mean size. Its outer atoms shift off their symmetric places, in patterns that lie within 0.02 eV a cell of one another. The film is taken to be this form of the crystal, though it may grow in another, or be amorphous.", "method": "Plane-wave PAW DFT in our DFT code. rev-vdW-DF2 made the structures and vibrations, from starts that learned potentials proposed, and r²SCAN+rVV10, optB88-vdW and RPBE are single points on those structures. optB88-vdW is close kin to rev-vdW-DF2, so their agreement shows little, and RPBE has no dispersion, so it binds large fragments too weakly. A star marks what is adsorbed. Each fragment is alone in its cell on a clean face, where a film that grows is crowded and rough. Energies are electronic, with no zero-point energy unless they say so. The slab is Mo24Si60, with its lowest 48 atoms held, in a cell of 1.24 nm² by 25 Å, with a dipole correction. Its k-mesh is 2×2 shifted for structures and 3×3 for energies, which are extrapolated from a Gaussian smearing of 0.2 eV. Each energy had a search for lower electronic states. rev-vdW-DF2's also tested for a magnet, and the other methods have spin only where it found one. Wavenumbers are with the slab held still, so by the reduced mass the stretch of a bond to one of its atoms is too low, by up to about half where that atom is much the lighter. Reactants and products are each at their lowest found, and apart, from runs that aren't among those timed here. Atoms count as bonded within 1.22 times the sum of their covalent radii plus 0.1 Å, and hollows of different stacking aren't told apart.", "search": "The learned potential PET-MAD began 18 scans and 40 guesses with the bonds half made, and refined the lowest, which it also tried at 24 other places. Another learned potential climbed from 32 copies of the lowest tops. DFT tried 2 of the lowest paths, and a lower one may exist. Moves between sites and conformers are taken to be faster than the step. One calculator jumped between all these structures, which is the likely cause of any warning on its trajectory's energy.", "known_errors": ["Against 15 barriers of small molecules on Ru, Rh, Ir and NiAl, derived from measurements (three are those of functionals that match molecular beams, one of them RPBE), the mean absolute error was 0.41 eV (46% of the mean size) in rev-vdW-DF2, 0.50 (55%) in r²SCAN+rVV10, 0.35 (39%) in optB88-vdW and 0.16 (18%) in RPBE. On average rev-vdW-DF2 put the 7 from the gas 0.56 eV (77%) too low, the 5 splittings on the surface 0.29 eV (31%) too low and the 3 recombinations 0.28 eV (22%) too high. In rev-vdW-DF2, 29 differences between them of over 0.2 eV (0.87 on average) were 58% off, and 86% had the right sign. So rev-vdW-DF2 missed our pass mark (0.2 eV and 25%, with differences under 50% off and 85% right in sign). RPBE met it. Trends between faces are barely tested. No measured case had a halogen, a precursor or a large ligand, or was on Mo or a silicide.", "A random 162 steps were searched again on PET-MAD alone, about three times as hard and from another seed. In rev-vdW-DF2 its top was over 0.1 eV lower (about 14% of a typical barrier) in 24, and that much higher in 11. Only 10 of the lower ones were converged saddles that lead to the products, and those were at most 0.5 eV lower.", "As a test of the program alone, VASP made r²SCAN+rVV10 single points on the same structures for 1099 steps of smaller fragments without spin. Its barriers differed from our DFT code's by a mean 0.004 eV (0.6% of their mean size), and by at most 0.03."], "outcome": "The top is a saddle that was converged on DFT's forces, with a negative curvature along its mode. DFT relaxations from its two sides gave the structures before and after it. Those could stop at 0.05 eV/Å, so either may be a shelf and no true minimum.", "top_above_the_reactants_eV": {"rev-vdW-DF2": 0.12, "r²SCAN+rVV10": 0.2, "optB88-vdW": 0.24, "RPBE": 0.48, "range": "0.36 eV, 138% of their mean size (0.12 eV without RPBE)"}, "reaction_energy_eV": {"rev-vdW-DF2": -0.4, "r²SCAN+rVV10": -0.45, "optB88-vdW": -0.34, "RPBE": -0.26, "range": "0.19 eV, 52% of their mean size (0.11 eV without RPBE)", "signs": "agree"}, "rates": {"about": "By transition-state theory, at kT/h over the highest in free energy of the top and the two sides, with no tunnelling, diffusion or count of equivalent paths. Where two fragments meet, a constant is per site, and is to be multiplied by both coverages. The adsorbate's atoms vibrate harmonically on a rigid slab, with imaginary modes and those under 50 cm⁻¹ raised to that, which understates the entropy of what is loosely bound.", "°C": [200, 300, 400], "forward": {"rev-vdW-DF2_zero_point_change_to_the_top_eV": -0.02, "rev-vdW-DF2_prefactor_over_the_top_at_300_°C_per_s": "1.8e+12", "log10_rate_constant_per_s": {"rev-vdW-DF2": [11.1, 11.3, 11.5], "r²SCAN+rVV10": [10.3, 10.7, 10.9], "optB88-vdW": [9.8, 10.3, 10.6], "RPBE": [7.3, 8.2, 8.8], "range": [3.8, 3.1, 2.7], "range_without_RPBE": [1.3, 1.0, 0.9]}}, "backward": {"rev-vdW-DF2_zero_point_change_to_the_top_eV": -0.01, "rev-vdW-DF2_prefactor_over_the_top_at_300_°C_per_s": "1.9e+12", "log10_rate_constant_per_s": {"rev-vdW-DF2": [6.8, 7.8, 8.5], "r²SCAN+rVV10": [5.6, 6.8, 7.6], "optB88-vdW": [6.2, 7.3, 8.0], "RPBE": [4.6, 5.9, 6.9], "range": [2.2, 1.9, 1.6], "range_without_RPBE": [1.2, 1.0, 0.9]}}}, "in_rev-vdW-DF2": {"apart": {"SiCl2I*": "Si to 1 Si", "SiCl2*": "Si to 1 Mo and 1 Si", "I*": "I to 1 Si"}, "along_the_path": {"before": {"eV_against_the_top_on_the_structures_mesh": -0.02, "parting_Si2–I4_Å": 2.72, "bonded": "Si to 1 Mo and 2 Si; Cl to 1 Si; I to 1 Si"}, "top": {"eV_against_the_top_on_the_structures_mesh": 0.0, "parting_Si2–I4_Å": 3.05, "bonded": "Si to 1 Mo and 2 Si; I to 1 Si"}, "after": {"eV_against_the_top_on_the_structures_mesh": -0.08, "parting_Si2–I4_Å": 3.71, "bonded": "Si to 1 Mo and 2 Si; I to 1 Si"}}, "at_the_top": {"bonds_to_the_slab_Å": {"Si2–Mo(s)": [2.44], "Si2–Si(s)": [2.63, 2.91], "I4–Si(s)": [2.61]}, "own_bonds_Å": {"Cl1–Si2": 2.09, "Si2–Cl3": 2.14, "Si2–I4": 3.05}, "bader_charge_e": -0.5, "bader_charges_e": {"Cl1": -0.73, "Si2": 1.31, "Cl3": -0.69, "I4": -0.39}, "work_function_eV": {"clean": 4.58, "with_it": 4.7}, "d_band_centre_of_the_bonded_atoms_when_clean_eV": -0.28, "largest_move_of_a_slab_atom_Å": 0.41, "wavenumbers_cm-1": "11i 30 51 59 102 121 132 138 154 227 436 497", "structure_Å": "Cl1 0.00 0.00 2.40; Si2 1.63 -0.69 1.29; Cl3 3.24 -0.03 2.54; I4 1.16 -3.39 2.62; Mo(s) 2.00 -1.26 -1.05; Si(s) 1.19 1.21 -0.49; Si(s) 0.70 -3.16 0.07"}}, "run_times": ["a search for a fragment's poses with the learned potential PET-MAD (88 atoms): 388 s on 16 vCPUs (AMD EPYC).", "a search for a step's saddles with the learned potential PET-MAD (88 atoms): 835 s on 16 vCPUs (AMD EPYC).", "rev-vdW-DF2 search for a saddle and its ends in our DFT code, with the learned potential PET-MAD choosing the steps (88 atoms): 480 s on 16 vCPUs (AMD EPYC).", "rev-vdW-DF2 relaxation of a slab in our DFT code (84 atoms): 23 s on 16 vCPUs (AMD EPYC).", "rev-vdW-DF2 single point on a slab in our DFT code, with a search for lower electronic states, 3 runs (84 to 88 atoms): 16 to 257 s each on 16 vCPUs (AMD EPYC).", "r²SCAN+rVV10 single point on a slab in our DFT code, with a search for lower electronic states, 2 runs (84 to 88 atoms): 92 to 134 s each on 16 vCPUs (AMD EPYC).", "optB88-vdW single point on a slab in our DFT code, with a search for lower electronic states, 2 runs (84 to 88 atoms): 29 to 49 s each on 16 vCPUs (AMD EPYC).", "RPBE single point on a slab in our DFT code, with a search for lower electronic states, 2 runs (84 to 88 atoms): 36 to 41 s each on 16 vCPUs (AMD EPYC).", "searches for saddles and their ends with a learned potential, and not DFT (88 atoms): 19 s on one shared H100.", "rev-vdW-DF2 force constants of an adsorbate by finite differences in our DFT code (88 atoms): 323 s on 16 vCPUs (AMD EPYC)."]}